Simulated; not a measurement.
{"material": "amorphous Lu₁O₁.₂₉N₀.₁₄ on 4H-SiC", "family": "amorphous insulators on GaN and silicon carbide", "design": {"channel": "4H-SiC", "host": "Lu", "guest": null, "share": 0.5, "nitrogen": 0.1}, "what": "one periodic stack of amorphous Lu₁O₁.₂₉N₀.₁₄ and 4H-SiC(0001), with two interfaces", "formula": "Lu39C120H24N7O60Si120", "method": "Quenched from the melt with the learned potential PET-MAD, and partly relaxed in r²SCAN with the channel's inner planes held. The barriers use this stack's line-up, HSE06 edges for the channel, and dielectric-dependent PBE0 edges for the vibrating glass. The channel is two mirrored halves, whose backs are capped with hydrogen and face each other across a gap.", "check_against_measurements": {"summary": "Barriers for holes were compared with 18 photoemission values from three groups, mostly of simple oxides on GaN. A change of insulator within one group's values was 0.63 eV off, against 1.03 eV for predicting no change, but among the metal oxides alone it was hardly better than predicting no change. Barriers for electrons failed the same check (1.6 eV off, no better than no change), and oxynitrides, the interface's own dipole and the other properties are unchecked.", "properties": {"barrier for holes": {"bar": "missed, with an error in a change of 0.63 eV, where 0.5 was allowed and predicting no change gives 1.03", "least_change_taken_as_resolved": "0.65 eV"}}, "failed": {"barrier for electrons": "an error in a change of 1.63 eV, against a bar of 0.50 and 1.60 for predicting no change"}}, "known_limit": "Against 12 measured cases on GaN and SiC, ten of this method's conduction edges were within about 0.8 eV, as often high as low. MgO's was about 3 eV too low, and that of an oxide of Al and Ti 1.5 eV too high. So a change in the barrier for electrons between insulators was no better than predicting none.", "caveats": ["By our own rule, a cell is partly crystallised if its cations' strongest Bragg peak is over half a perfect crystal's. Glassy ones have 0.15 to 0.4 of it, and some lie between.", "The hybrid's gaps of these glasses can miss those of real films by about 2 eV either way. Silica's is 9.9 eV against a measured 8.9 (Afanas'ev and Stesmans, 2000), and MgO's barriers on GaN are 2.3 eV for holes and 0.1 for electrons, against a measured 1.2 and 2.8 (Supardan and colleagues, 2019)."], "quench_ps": 13.8, "partly_crystallised": false, "strongest_bragg_peak_of_the_cations": 0.291, "barriers_ev": {"electrons": -0.245, "holes": 1.277}, "r2scan_gap_at_one_k_point_ev": 2.471, "largest_force_left_ev_angstrom": 0.131, "structure_from_learned_potential": {"lattice_angstrom": [[9.228, 5.328, 0.0], [-9.228, 5.328, 0.0], [0.0, 0.0, 44.659]], "sites_fractional": [["Si", 0.9955, 0.5013, 0.614], ["Si", 0.1647, 0.834, 0.6133], ["Si", 0.0012, 0.0058, 0.6142], ["Si", 0.1684, 0.3393, 0.6143], ["Si", 0.331, 0.669, 0.6129], ["Si", 0.332, 0.1706, 0.6124], ["Si", 0.4997, 0.5054, 0.6133], ["Si", 0.6671, 0.8383, 0.6137], ["Si", 0.4938, 0.0009, 0.6132], ["Si", 0.6614, 0.3351, 0.6144], ["Si", 0.8325, 0.6702, 0.6134], ["Si", 0.834, 0.1701, 0.6131], ["C", 0.1636, 0.667, 0.5994], ["C", 0.3298, 0.0017, 0.5989], ["C", 0.1654, 0.1707, 0.5996], ["C", 0.3334, 0.5038, 0.5993], ["C", 0.4995, 0.8361, 0.5998], ["C", 0.4989, 0.3376, 0.5992], ["C", 0.6667, 0.6715, 0.5997], ["C", 0.8334, 0.0027, 0.5996], ["C", 0.6644, 0.1688, 0.6004], ["C", 0.8296, 0.5012, 0.5999], ["C", 0.9992, 0.8371, 0.6], ["C", 0.9999, 0.3371, 0.5998], ["Si", 0.1659, 0.6664, 0.5572], ["Si", 0.3326, 0.0001, 0.557], ["Si", 0.1661, 0.1672, 0.5573], ["Si", 0.3331, 0.5003, 0.5572], ["Si", 0.5001, 0.8338, 0.5573], ["Si", 0.5, 0.3342, 0.5571], ["Si", 0.6667, 0.6675, 0.5572], ["Si", 0.8334, 0.0002, 0.5572], ["Si", 0.6662, 0.1672, 0.5576], ["Si", 0.8325, 0.5, 0.5574], ["Si", 0.9999, 0.8342, 0.5574], ["Si", 0.0002, 0.3341, 0.5574], ["C", 0.1667, 0.5, 0.5433], ["C", 0.3333, 0.8333, 0.5433], ["C", 0.1667, 1.0, 0.5433], ["C", 0.3333, 0.3333, 0.5433], ["C", 0.5, 0.6667, 0.5433], ["C", 0.5, 0.1667, 0.5433], ["C", 0.6667, 0.5, 0.5433], ["C", 0.8333, 0.8333, 0.5433], ["C", 0.6667, 1.0, 0.5433], ["C", 0.8333, 0.3333, 0.5433], ["C", 0.0, 0.6667, 0.5433], ["C", 0.0, 0.1667, 0.5433], ["Si", 0.1667, 0.5, 0.5009], ["Si", 0.3333, 0.8333, 0.5009], ["Si", 0.1667, 1.0, 0.5009], ["Si", 0.3333, 0.3333, 0.5009], ["Si", 0.5, 0.6667, 0.5009], ["Si", 0.5, 0.1667, 0.5009], ["Si", 0.6667, 0.5, 0.5009], ["Si", 0.8333, 0.8333, 0.5009], ["Si", 0.6667, 1.0, 0.5009], ["Si", 0.8333, 0.3333, 0.5009], ["Si", 0.0, 0.6667, 0.5009], ["Si", 0.0, 0.1667, 0.5009], ["C", 0.1667, 0.6667, 0.4868], ["C", 0.3333, 0.0, 0.4868], ["C", 0.1667, 0.1667, 0.4868], ["C", 0.3333, 0.5, 0.4868], ["C", 0.5, 0.8333, 0.4868], ["C", 0.5, 0.3333, 0.4868], ["C", 0.6667, 0.6667, 0.4868], ["C", 0.8333, 0.0, 0.4868], ["C", 0.6667, 0.1667, 0.4868], ["C", 0.8333, 0.5, 0.4868], ["C", 0.0, 0.8333, 0.4868], ["C", 0.0, 0.3333, 0.4868], ["Si", 0.1667, 0.6667, 0.4445], ["Si", 0.3333, 0.0, 0.4445], ["Si", 0.1667, 0.1667, 0.4445], ["Si", 0.3333, 0.5, 0.4445], ["Si", 0.5, 0.8333, 0.4445], ["Si", 0.5, 0.3333, 0.4445], ["Si", 0.6667, 0.6667, 0.4445], ["Si", 0.8333, 0.0, 0.4445], ["Si", 0.6667, 0.1667, 0.4445], ["Si", 0.8333, 0.5, 0.4445], ["Si", 0.0, 0.8333, 0.4445], ["Si", 0.0, 0.3333, 0.4445], ["C", 1.0, 0.5, 0.4305], ["C", 0.1667, 0.8333, 0.4305], ["C", 0.0, 0.0, 0.4305], ["C", 0.1667, 0.3333, 0.4305], ["C", 0.3333, 0.6667, 0.4305], ["C", 0.3333, 0.1667, 0.4305], ["C", 0.5, 0.5, 0.4305], ["C", 0.6667, 0.8333, 0.4305], ["C", 0.5, 1.0, 0.4305], ["C", 0.6667, 0.3333, 0.4305], ["C", 0.8333, 0.6667, 0.4305], ["C", 0.8333, 0.1667, 0.4305], ["Si", 1.0, 0.5, 0.3881], ["Si", 0.1667, 0.8333, 0.3881], ["Si", 0.0, 0.0, 0.3881], ["Si", 0.1667, 0.3333, 0.3881], ["Si", 0.3333, 0.6667, 0.3881], ["Si", 0.3333, 0.1667, 0.3881], ["Si", 0.5, 0.5, 0.3881], ["Si", 0.6667, 0.8333, 0.3881], ["Si", 0.5, 1.0, 0.3881], ["Si", 0.6667, 0.3333, 0.3881], ["Si", 0.8333, 0.6667, 0.3881], ["Si", 0.8333, 0.1667, 0.3881], ["C", 0.1667, 0.6667, 0.374], ["C", 0.3333, 0.0, 0.374], ["C", 0.1667, 0.1667, 0.374], ["C", 0.3333, 0.5, 0.374], ["C", 0.5, 0.8333, 0.374], ["C", 0.5, 0.3333, 0.374], ["C", 0.6667, 0.6667, 0.374], ["C", 0.8333, 0.0, 0.374], ["C", 0.6667, 0.1667, 0.374], ["C", 0.8333, 0.5, 0.374], ["C", 0.0, 0.8333, 0.374], ["C", 0.0, 0.3333, 0.374], ["H", 0.1667, 0.6667, 0.35], ["H", 0.3333, 0.0, 0.35], ["H", 0.1667, 0.1667, 0.35], ["H", 0.3333, 0.5, 0.35], ["H", 0.5, 0.8333, 0.35], ["H", 0.5, 0.3333, 0.35], ["H", 0.6667, 0.6667, 0.35], ["H", 0.8333, 0.0, 0.35], ["H", 0.6667, 0.1667, 0.35], ["H", 0.8333, 0.5, 0.35], ["H", 0.0, 0.8333, 0.35], ["H", 0.0, 0.3333, 0.35], ["Si", 0.9966, 0.4986, 0.9995], ["Si", 0.1676, 0.8374, 0.0002], ["Si", 0.0, 0.0018, 0.0002], ["Si", 0.1659, 0.3359, 0.9989], ["Si", 0.3364, 0.6685, 0.9996], ["Si", 0.3366, 0.1729, 0.9977], ["Si", 0.5071, 0.5057, 0.0012], ["Si", 0.6655, 0.8324, 0.0018], ["Si", 0.5006, 0.001, 0.999], ["Si", 0.667, 0.3349, 0.0008], ["Si", 0.8358, 0.6697, 0.0004], ["Si", 0.8287, 0.1611, 0.0005], ["C", 0.1661, 0.6669, 0.0126], ["C", 0.3349, 0.0035, 0.013], ["C", 0.1678, 0.1697, 0.0131], ["C", 0.3345, 0.5014, 0.0136], ["C", 0.4993, 0.8351, 0.0143], ["C", 0.501, 0.3352, 0.0144], ["C", 0.6711, 0.6699, 0.0154], ["C", 0.8332, 0.9988, 0.0149], ["C", 0.6649, 0.1663, 0.0141], ["C", 0.8344, 0.5019, 0.0141], ["C", 0.0019, 0.8359, 0.0143], ["C", 0.998, 0.333, 0.0133], ["Si", 0.1664, 0.6666, 0.0559], ["Si", 0.3338, 0.001, 0.0559], ["Si", 0.1672, 0.1675, 0.0558], ["Si", 0.3333, 0.5, 0.0561], ["Si", 0.4996, 0.8338, 0.0565], ["Si", 0.4997, 0.3331, 0.0564], ["Si", 0.6676, 0.6671, 0.057], ["Si", 0.8335, 0.9998, 0.0568], ["Si", 0.6659, 0.1662, 0.0564], ["Si", 0.8336, 0.5003, 0.0565], ["Si", 0.0003, 0.8339, 0.0565], ["Si", 0.9998, 0.3333, 0.056], ["C", 0.1667, 0.5, 0.0704], ["C", 0.3333, 0.8333, 0.0704], ["C", 0.1667, 1.0, 0.0704], ["C", 0.3333, 0.3333, 0.0704], ["C", 0.5, 0.6667, 0.0704], ["C", 0.5, 0.1667, 0.0704], ["C", 0.6667, 0.5, 0.0704], ["C", 0.8333, 0.8333, 0.0704], ["C", 0.6667, 1.0, 0.0704], ["C", 0.8333, 0.3333, 0.0704], ["C", 0.0, 0.6667, 0.0704], ["C", 0.0, 0.1667, 0.0704], ["Si", 0.1667, 0.5, 0.1128], ["Si", 0.3333, 0.8333, 0.1128], ["Si", 0.1667, 1.0, 0.1128], ["Si", 0.3333, 0.3333, 0.1128], ["Si", 0.5, 0.6667, 0.1128], ["Si", 0.5, 0.1667, 0.1128], ["Si", 0.6667, 0.5, 0.1128], ["Si", 0.8333, 0.8333, 0.1128], ["Si", 0.6667, 1.0, 0.1128], ["Si", 0.8333, 0.3333, 0.1128], ["Si", 0.0, 0.6667, 0.1128], ["Si", 0.0, 0.1667, 0.1128], ["C", 0.1667, 0.6667, 0.1269], ["C", 0.3333, 0.0, 0.1269], ["C", 0.1667, 0.1667, 0.1269], ["C", 0.3333, 0.5, 0.1269], ["C", 0.5, 0.8333, 0.1269], ["C", 0.5, 0.3333, 0.1269], ["C", 0.6667, 0.6667, 0.1269], ["C", 0.8333, 0.0, 0.1269], ["C", 0.6667, 0.1667, 0.1269], ["C", 0.8333, 0.5, 0.1269], ["C", 0.0, 0.8333, 0.1269], ["C", 0.0, 0.3333, 0.1269], ["Si", 0.1667, 0.6667, 0.1692], ["Si", 0.3333, 0.0, 0.1692], ["Si", 0.1667, 0.1667, 0.1692], ["Si", 0.3333, 0.5, 0.1692], ["Si", 0.5, 0.8333, 0.1692], ["Si", 0.5, 0.3333, 0.1692], ["Si", 0.6667, 0.6667, 0.1692], ["Si", 0.8333, 0.0, 0.1692], ["Si", 0.6667, 0.1667, 0.1692], ["Si", 0.8333, 0.5, 0.1692], ["Si", 0.0, 0.8333, 0.1692], ["Si", 0.0, 0.3333, 0.1692], ["C", 1.0, 0.5, 0.1831], ["C", 0.1667, 0.8333, 0.1831], ["C", 0.0, 0.0, 0.1831], ["C", 0.1667, 0.3333, 0.1831], ["C", 0.3333, 0.6667, 0.1831], ["C", 0.3333, 0.1667, 0.1831], ["C", 0.5, 0.5, 0.1831], ["C", 0.6667, 0.8333, 0.1831], ["C", 0.5, 1.0, 0.1831], ["C", 0.6667, 0.3333, 0.1831], ["C", 0.8333, 0.6667, 0.1831], ["C", 0.8333, 0.1667, 0.1831], ["Si", 1.0, 0.5, 0.2255], ["Si", 0.1667, 0.8333, 0.2255], ["Si", 0.0, 0.0, 0.2255], ["Si", 0.1667, 0.3333, 0.2255], ["Si", 0.3333, 0.6667, 0.2255], ["Si", 0.3333, 0.1667, 0.2255], ["Si", 0.5, 0.5, 0.2255], ["Si", 0.6667, 0.8333, 0.2255], ["Si", 0.5, 1.0, 0.2255], ["Si", 0.6667, 0.3333, 0.2255], ["Si", 0.8333, 0.6667, 0.2255], ["Si", 0.8333, 0.1667, 0.2255], ["C", 0.1667, 0.6667, 0.2396], ["C", 0.3333, 0.0, 0.2396], ["C", 0.1667, 0.1667, 0.2396], ["C", 0.3333, 0.5, 0.2396], ["C", 0.5, 0.8333, 0.2396], ["C", 0.5, 0.3333, 0.2396], ["C", 0.6667, 0.6667, 0.2396], ["C", 0.8333, 0.0, 0.2396], ["C", 0.6667, 0.1667, 0.2396], ["C", 0.8333, 0.5, 0.2396], ["C", 0.0, 0.8333, 0.2396], ["C", 0.0, 0.3333, 0.2396], ["H", 0.1667, 0.6667, 0.2636], ["H", 0.3333, 0.0, 0.2636], ["H", 0.1667, 0.1667, 0.2636], ["H", 0.3333, 0.5, 0.2636], ["H", 0.5, 0.8333, 0.2636], ["H", 0.5, 0.3333, 0.2636], ["H", 0.6667, 0.6667, 0.2636], ["H", 0.8333, 0.0, 0.2636], ["H", 0.6667, 0.1667, 0.2636], ["H", 0.8333, 0.5, 0.2636], ["H", 0.0, 0.8333, 0.2636], ["H", 0.0, 0.3333, 0.2636], ["Lu", 0.3187, 0.4948, 0.7406], ["Lu", 0.0154, 0.2043, 0.6807], ["O", 0.3158, 0.6463, 0.7109], ["O", 0.166, 0.8284, 0.6499], ["O", 0.7499, 0.209, 0.7639], ["Lu", 0.1261, 0.1112, 0.7407], ["O", 0.1637, 0.344, 0.9618], ["O", 0.166, 0.8409, 0.9626], ["O", 0.0284, 0.6478, 0.8992], ["Lu", 0.4855, 0.6753, 0.6799], ["O", 0.3341, 0.7631, 0.9046], ["O", 0.2523, 0.0902, 0.8166], ["O", 0.9846, 0.1418, 0.7747], ["Lu", 0.2155, 0.7072, 0.8641], ["Lu", 0.3921, 0.858, 0.7324], ["O", 0.8319, 0.6747, 0.6504], ["O", 0.4747, 0.512, 0.7098], ["O", 0.8725, 0.3706, 0.821], ["O", 0.2987, 0.1762, 0.7098], ["O", 0.8047, 0.644, 0.7789], ["O", 0.3345, 0.0432, 0.9036], ["O", 0.9422, 0.0111, 0.7137], ["O", 0.3741, 0.8294, 0.8266], ["Lu", 0.5562, 0.2021, 0.7468], ["O", 0.5079, 0.6358, 0.7678], ["O", 0.8181, 0.1424, 0.9646], ["O", 0.9901, 0.4949, 0.9614], ["O", 0.985, 0.5051, 0.6507], ["Lu", 0.7808, 0.5035, 0.9302], ["Lu", 0.3693, 0.1185, 0.8593], ["Lu", 0.9489, 0.3636, 0.7395], ["Lu", 0.9495, 0.2956, 0.9356], ["O", 0.5032, 0.9999, 0.9615], ["Lu", 0.5208, 0.1788, 0.9323], ["O", 0.8205, 0.6823, 0.712], ["Lu", 0.7545, 0.3376, 0.861], ["O", 0.9749, 0.5318, 0.7121], ["O", 0.1721, 0.3447, 0.6506], ["Lu", 0.0409, 0.3353, 0.8096], ["N", 0.5703, 0.1567, 0.8449], ["Lu", 0.1673, 0.0044, 0.9342], ["O", 0.3807, 0.5079, 0.8995], ["Lu", 0.6398, 0.5497, 0.7438], ["O", 0.9947, 0.9366, 0.9008], ["O", 0.0791, 0.9255, 0.7693], ["Lu", 0.0232, 0.0198, 0.81], ["O", 0.5108, 0.352, 0.7698], ["Lu", 0.9222, 0.7466, 0.8708], ["N", 0.1062, 0.6341, 0.7757], ["Lu", 0.0131, 0.7252, 0.7411], ["Lu", 0.3947, 0.3447, 0.8077], ["O", 0.6897, 0.9197, 0.7898], ["N", 0.1842, 0.5145, 0.8415], ["O", 0.9961, 0.993, 0.9635], ["O", 0.6556, 0.8237, 0.9654], ["Lu", 0.5764, 0.0255, 0.8083], ["Lu", 0.8118, 0.5034, 0.6806], ["Lu", 0.3648, 0.3871, 0.9384], ["Lu", 0.519, 0.845, 0.9325], ["O", 0.0422, 0.1879, 0.8399], ["O", 0.479, 0.9956, 0.6497], ["Lu", 0.8149, 0.8357, 0.9356], ["Lu", 0.655, 0.0541, 0.6797], ["O", 0.8341, 0.1964, 0.7085], ["O", 0.6145, 0.878, 0.7105], ["Lu", 0.3037, 0.0074, 0.6804], ["O", 0.7899, 0.3179, 0.9088], ["O", 0.6719, 0.3382, 0.9643], ["N", 0.8567, 0.8693, 0.8401], ["Lu", 0.2075, 0.3677, 0.8708], ["O", 0.2508, 0.4035, 0.7869], ["N", 0.343, 0.1824, 0.9591], ["O", 0.0801, 0.764, 0.8363], ["N", 0.434, 0.9937, 0.7715], ["O", 0.6403, 0.3822, 0.7131], ["O", 0.5027, 0.5165, 0.6501], ["Lu", 0.695, 0.7348, 0.8061], ["O", 0.6503, 0.338, 0.6514], ["Lu", 0.1597, 0.6576, 0.6805], ["O", 0.3413, 0.6768, 0.9628], ["Lu", 0.8456, 0.8427, 0.6802], ["O", 0.3746, 0.3184, 0.8562], ["O", 0.1183, 0.3197, 0.7238], ["Lu", 0.9251, 0.5819, 0.8087], ["O", 0.7148, 0.928, 0.9068], ["O", 0.5033, 0.5766, 0.8285], ["O", 0.7486, 0.659, 0.9041], ["O", 0.762, 0.5372, 0.8491], ["Lu", 0.2326, 0.8831, 0.7963], ["Lu", 0.5613, 0.523, 0.8753], ["O", 0.4954, 0.0608, 0.7078], ["Lu", 0.3493, 0.6293, 0.8077], ["O", 0.8388, 0.1663, 0.6497], ["Lu", 0.8928, 0.0336, 0.8763], ["O", 0.9989, 0.0129, 0.6514], ["O", 0.3298, 0.6714, 0.6497], ["O", 0.5552, 0.3719, 0.9093], ["N", 0.1963, 0.8335, 0.7121], ["O", 0.8405, 0.674, 0.9636], ["Lu", 0.464, 0.3422, 0.6813], ["O", 0.0385, 0.2362, 0.9003], ["Lu", 0.1676, 0.6768, 0.9369], ["Lu", 0.7776, 0.0247, 0.7478], ["O", 0.5257, 0.5218, 0.9652], ["O", 0.3356, 0.1757, 0.6487], ["O", 0.6704, 0.8431, 0.6516]]}, "structure_after_r2scan": {"lattice_angstrom": [[9.228, 5.328, 0.0], [-9.228, 5.328, 0.0], [0.0, 0.0, 44.659]], "sites_fractional": [["Si", 0.9969, 0.4979, 0.6133], ["Si", 0.1656, 0.8293, 0.614], ["Si", 0.999, 0.9998, 0.6145], ["Si", 0.1681, 0.336, 0.6145], ["Si", 0.3338, 0.6663, 0.6128], ["Si", 0.3299, 0.164, 0.6135], ["Si", 0.4991, 0.4989, 0.6129], ["Si", 0.6668, 0.8333, 0.613], ["Si", 0.4969, 0.9991, 0.6131], ["Si", 0.6622, 0.3313, 0.614], ["Si", 0.8321, 0.6654, 0.6137], ["Si", 0.8354, 0.1673, 0.6131], ["C", 0.1655, 0.6642, 0.5995], ["C", 0.3305, 0.9979, 0.5995], ["C", 0.1648, 0.1665, 0.6003], ["C", 0.3338, 0.5002, 0.5994], ["C", 0.5002, 0.8336, 0.5995], ["C", 0.4971, 0.3312, 0.5995], ["C", 0.6664, 0.6664, 0.5997], ["C", 0.8332, 0.9991, 0.5995], ["C", 0.6663, 0.1664, 0.6001], ["C", 0.8303, 0.4983, 0.5998], ["C", 0.9997, 0.8329, 0.6006], ["C", 0.0006, 0.3338, 0.5996], ["Si", 0.1664, 0.6661, 0.5573], ["Si", 0.3325, 0.9995, 0.5573], ["Si", 0.1661, 0.1665, 0.5577], ["Si", 0.3331, 0.4997, 0.5572], ["Si", 0.5001, 0.8334, 0.5572], ["Si", 0.4993, 0.3328, 0.5573], ["Si", 0.6667, 0.6666, 0.5573], ["Si", 0.8334, 0.9997, 0.5573], ["Si", 0.6667, 0.1668, 0.5575], ["Si", 0.8325, 0.4995, 0.5574], ["Si", 0.0001, 0.8334, 0.5577], ["Si", 0.0003, 0.3335, 0.5574], ["C", 0.1667, 0.5, 0.5433], ["C", 0.3333, 0.8333, 0.5433], ["C", 0.1667, 1.0, 0.5433], ["C", 0.3333, 0.3333, 0.5433], ["C", 0.5, 0.6667, 0.5433], ["C", 0.5, 0.1667, 0.5433], ["C", 0.6667, 0.5, 0.5433], ["C", 0.8333, 0.8333, 0.5433], ["C", 0.6667, 1.0, 0.5433], ["C", 0.8333, 0.3333, 0.5433], ["C", 0.0, 0.6667, 0.5433], ["C", 0.0, 0.1667, 0.5433], ["Si", 0.1667, 0.5, 0.5009], ["Si", 0.3333, 0.8333, 0.5009], ["Si", 0.1667, 1.0, 0.5009], ["Si", 0.3333, 0.3333, 0.5009], ["Si", 0.5, 0.6667, 0.5009], ["Si", 0.5, 0.1667, 0.5009], ["Si", 0.6667, 0.5, 0.5009], ["Si", 0.8333, 0.8333, 0.5009], ["Si", 0.6667, 1.0, 0.5009], ["Si", 0.8333, 0.3333, 0.5009], ["Si", 0.0, 0.6667, 0.5009], ["Si", 0.0, 0.1667, 0.5009], ["C", 0.1667, 0.6667, 0.4868], ["C", 0.3333, 0.0, 0.4868], ["C", 0.1667, 0.1667, 0.4868], ["C", 0.3333, 0.5, 0.4868], ["C", 0.5, 0.8333, 0.4868], ["C", 0.5, 0.3333, 0.4868], ["C", 0.6667, 0.6667, 0.4868], ["C", 0.8333, 0.0, 0.4868], ["C", 0.6667, 0.1667, 0.4868], ["C", 0.8333, 0.5, 0.4868], ["C", 0.0, 0.8333, 0.4868], ["C", 0.0, 0.3333, 0.4868], ["Si", 0.1667, 0.6667, 0.4445], ["Si", 0.3333, 0.0, 0.4445], ["Si", 0.1667, 0.1667, 0.4445], ["Si", 0.3333, 0.5, 0.4445], ["Si", 0.5, 0.8333, 0.4445], ["Si", 0.5, 0.3333, 0.4445], ["Si", 0.6667, 0.6667, 0.4445], ["Si", 0.8333, 0.0, 0.4445], ["Si", 0.6667, 0.1667, 0.4445], ["Si", 0.8333, 0.5, 0.4445], ["Si", 0.0, 0.8333, 0.4445], ["Si", 0.0, 0.3333, 0.4445], ["C", 1.0, 0.5, 0.4305], ["C", 0.1667, 0.8333, 0.4305], ["C", 0.0, 0.0, 0.4305], ["C", 0.1667, 0.3333, 0.4305], ["C", 0.3333, 0.6667, 0.4305], ["C", 0.3333, 0.1667, 0.4305], ["C", 0.5, 0.5, 0.4305], ["C", 0.6667, 0.8333, 0.4305], ["C", 0.5, 1.0, 0.4305], ["C", 0.6667, 0.3333, 0.4305], ["C", 0.8333, 0.6667, 0.4305], ["C", 0.8333, 0.1667, 0.4305], ["Si", 1.0, 0.5, 0.3881], ["Si", 0.1667, 0.8333, 0.3881], ["Si", 0.0, 0.0, 0.3881], ["Si", 0.1667, 0.3333, 0.3881], ["Si", 0.3333, 0.6667, 0.3881], ["Si", 0.3333, 0.1667, 0.3881], ["Si", 0.5, 0.5, 0.3881], ["Si", 0.6667, 0.8333, 0.3881], ["Si", 0.5, 1.0, 0.3881], ["Si", 0.6667, 0.3333, 0.3881], ["Si", 0.8333, 0.6667, 0.3881], ["Si", 0.8333, 0.1667, 0.3881], ["C", 0.1667, 0.6667, 0.374], ["C", 0.3333, 0.0, 0.374], ["C", 0.1667, 0.1667, 0.374], ["C", 0.3333, 0.5, 0.374], ["C", 0.5, 0.8333, 0.374], ["C", 0.5, 0.3333, 0.374], ["C", 0.6667, 0.6667, 0.374], ["C", 0.8333, 0.0, 0.374], ["C", 0.6667, 0.1667, 0.374], ["C", 0.8333, 0.5, 0.374], ["C", 0.0, 0.8333, 0.374], ["C", 0.0, 0.3333, 0.374], ["H", 0.1667, 0.6667, 0.35], ["H", 0.3333, 0.0, 0.35], ["H", 0.1667, 0.1667, 0.35], ["H", 0.3333, 0.5, 0.35], ["H", 0.5, 0.8333, 0.35], ["H", 0.5, 0.3333, 0.35], ["H", 0.6667, 0.6667, 0.35], ["H", 0.8333, 0.0, 0.35], ["H", 0.6667, 0.1667, 0.35], ["H", 0.8333, 0.5, 0.35], ["H", 0.0, 0.8333, 0.35], ["H", 0.0, 0.3333, 0.35], ["Si", 0.9985, 0.4969, 0.9987], ["Si", 0.1671, 0.84, 0.9991], ["Si", 0.9955, 0.9976, 0.0002], ["Si", 0.1643, 0.3346, 0.0016], ["Si", 0.3368, 0.6668, 0.9993], ["Si", 0.3356, 0.1748, 0.998], ["Si", 0.5099, 0.506, 0.0012], ["Si", 0.6666, 0.8314, 0.0016], ["Si", 0.5004, 0.9995, 0.9994], ["Si", 0.6681, 0.3336, 0.0003], ["Si", 0.8368, 0.6646, 0.0002], ["Si", 0.8278, 0.1607, 0.0008], ["C", 0.167, 0.668, 0.0117], ["C", 0.335, 0.0043, 0.0126], ["C", 0.165, 0.1665, 0.0133], ["C", 0.3359, 0.5008, 0.014], ["C", 0.4997, 0.8335, 0.0141], ["C", 0.5026, 0.3353, 0.0142], ["C", 0.6731, 0.6694, 0.0153], ["C", 0.8321, 0.9983, 0.015], ["C", 0.6643, 0.1654, 0.0142], ["C", 0.8353, 0.4986, 0.014], ["C", 0.0007, 0.8338, 0.0141], ["C", 0.9968, 0.3321, 0.0141], ["Si", 0.1664, 0.6669, 0.0555], ["Si", 0.3337, 0.0012, 0.0556], ["Si", 0.1665, 0.1662, 0.056], ["Si", 0.334, 0.5003, 0.0563], ["Si", 0.4997, 0.8335, 0.0564], ["Si", 0.5002, 0.3331, 0.0562], ["Si", 0.6682, 0.6671, 0.0568], ["Si", 0.8332, 0.9995, 0.0567], ["Si", 0.6657, 0.1661, 0.0564], ["Si", 0.8338, 0.4996, 0.0563], ["Si", 0.0, 0.8333, 0.0563], ["Si", 0.9989, 0.3332, 0.0564], ["C", 0.1667, 0.5, 0.0704], ["C", 0.3333, 0.8333, 0.0704], ["C", 0.1667, 1.0, 0.0704], ["C", 0.3333, 0.3333, 0.0704], ["C", 0.5, 0.6667, 0.0704], ["C", 0.5, 0.1667, 0.0704], ["C", 0.6667, 0.5, 0.0704], ["C", 0.8333, 0.8333, 0.0704], ["C", 0.6667, 1.0, 0.0704], ["C", 0.8333, 0.3333, 0.0704], ["C", 0.0, 0.6667, 0.0704], ["C", 0.0, 0.1667, 0.0704], ["Si", 0.1667, 0.5, 0.1128], ["Si", 0.3333, 0.8333, 0.1128], ["Si", 0.1667, 1.0, 0.1128], ["Si", 0.3333, 0.3333, 0.1128], ["Si", 0.5, 0.6667, 0.1128], ["Si", 0.5, 0.1667, 0.1128], ["Si", 0.6667, 0.5, 0.1128], ["Si", 0.8333, 0.8333, 0.1128], ["Si", 0.6667, 1.0, 0.1128], ["Si", 0.8333, 0.3333, 0.1128], ["Si", 0.0, 0.6667, 0.1128], ["Si", 0.0, 0.1667, 0.1128], ["C", 0.1667, 0.6667, 0.1269], ["C", 0.3333, 0.0, 0.1269], ["C", 0.1667, 0.1667, 0.1269], ["C", 0.3333, 0.5, 0.1269], ["C", 0.5, 0.8333, 0.1269], ["C", 0.5, 0.3333, 0.1269], ["C", 0.6667, 0.6667, 0.1269], ["C", 0.8333, 0.0, 0.1269], ["C", 0.6667, 0.1667, 0.1269], ["C", 0.8333, 0.5, 0.1269], ["C", 0.0, 0.8333, 0.1269], ["C", 0.0, 0.3333, 0.1269], ["Si", 0.1667, 0.6667, 0.1692], ["Si", 0.3333, 0.0, 0.1692], ["Si", 0.1667, 0.1667, 0.1692], ["Si", 0.3333, 0.5, 0.1692], ["Si", 0.5, 0.8333, 0.1692], ["Si", 0.5, 0.3333, 0.1692], ["Si", 0.6667, 0.6667, 0.1692], ["Si", 0.8333, 0.0, 0.1692], ["Si", 0.6667, 0.1667, 0.1692], ["Si", 0.8333, 0.5, 0.1692], ["Si", 0.0, 0.8333, 0.1692], ["Si", 0.0, 0.3333, 0.1692], ["C", 1.0, 0.5, 0.1831], ["C", 0.1667, 0.8333, 0.1831], ["C", 0.0, 0.0, 0.1831], ["C", 0.1667, 0.3333, 0.1831], ["C", 0.3333, 0.6667, 0.1831], ["C", 0.3333, 0.1667, 0.1831], ["C", 0.5, 0.5, 0.1831], ["C", 0.6667, 0.8333, 0.1831], ["C", 0.5, 1.0, 0.1831], ["C", 0.6667, 0.3333, 0.1831], ["C", 0.8333, 0.6667, 0.1831], ["C", 0.8333, 0.1667, 0.1831], ["Si", 1.0, 0.5, 0.2255], ["Si", 0.1667, 0.8333, 0.2255], ["Si", 0.0, 0.0, 0.2255], ["Si", 0.1667, 0.3333, 0.2255], ["Si", 0.3333, 0.6667, 0.2255], ["Si", 0.3333, 0.1667, 0.2255], ["Si", 0.5, 0.5, 0.2255], ["Si", 0.6667, 0.8333, 0.2255], ["Si", 0.5, 1.0, 0.2255], ["Si", 0.6667, 0.3333, 0.2255], ["Si", 0.8333, 0.6667, 0.2255], ["Si", 0.8333, 0.1667, 0.2255], ["C", 0.1667, 0.6667, 0.2396], ["C", 0.3333, 0.0, 0.2396], ["C", 0.1667, 0.1667, 0.2396], ["C", 0.3333, 0.5, 0.2396], ["C", 0.5, 0.8333, 0.2396], ["C", 0.5, 0.3333, 0.2396], ["C", 0.6667, 0.6667, 0.2396], ["C", 0.8333, 0.0, 0.2396], ["C", 0.6667, 0.1667, 0.2396], ["C", 0.8333, 0.5, 0.2396], ["C", 0.0, 0.8333, 0.2396], ["C", 0.0, 0.3333, 0.2396], ["H", 0.1667, 0.6667, 0.2636], ["H", 0.3333, 0.0, 0.2636], ["H", 0.1667, 0.1667, 0.2636], ["H", 0.3333, 0.5, 0.2636], ["H", 0.5, 0.8333, 0.2636], ["H", 0.5, 0.3333, 0.2636], ["H", 0.6667, 0.6667, 0.2636], ["H", 0.8333, 0.0, 0.2636], ["H", 0.6667, 0.1667, 0.2636], ["H", 0.8333, 0.5, 0.2636], ["H", 0.0, 0.8333, 0.2636], ["H", 0.0, 0.3333, 0.2636], ["Lu", 0.3213, 0.4746, 0.7413], ["Lu", 0.0222, 0.187, 0.6801], ["O", 0.3247, 0.6287, 0.7107], ["O", 0.1703, 0.8192, 0.6507], ["O", 0.7514, 0.1777, 0.7639], ["Lu", 0.1476, 0.0911, 0.7415], ["O", 0.1596, 0.346, 0.9648], ["O", 0.166, 0.8533, 0.9618], ["O", 0.0352, 0.6307, 0.8994], ["Lu", 0.49, 0.6538, 0.6793], ["O", 0.3408, 0.7517, 0.9043], ["O", 0.264, 0.0655, 0.8196], ["O", 0.9986, 0.1175, 0.7745], ["Lu", 0.2213, 0.673, 0.8636], ["Lu", 0.3934, 0.8323, 0.7343], ["O", 0.8296, 0.6643, 0.6508], ["O", 0.4786, 0.4894, 0.7104], ["O", 0.8744, 0.3326, 0.8237], ["O", 0.3367, 0.1575, 0.7137], ["O", 0.8196, 0.6237, 0.7781], ["O", 0.3255, 0.0311, 0.9061], ["O", 0.9708, 0.9931, 0.714], ["O", 0.3746, 0.793, 0.8267], ["Lu", 0.5584, 0.1772, 0.7441], ["O", 0.5168, 0.6081, 0.7686], ["O", 0.8155, 0.1456, 0.9649], ["O", 0.9977, 0.49, 0.9605], ["O", 0.9898, 0.5001, 0.65], ["Lu", 0.8128, 0.482, 0.9289], ["Lu", 0.3879, 0.095, 0.8618], ["Lu", 0.9579, 0.3443, 0.7396], ["Lu", 0.9718, 0.2709, 0.936], ["O", 0.5013, 0.996, 0.9617], ["Lu", 0.5035, 0.1696, 0.9354], ["O", 0.834, 0.6632, 0.7128], ["Lu", 0.7529, 0.3071, 0.8635], ["O", 0.9825, 0.5075, 0.7105], ["O", 0.1712, 0.342, 0.6509], ["Lu", 0.0546, 0.3221, 0.8086], ["N", 0.579, 0.1162, 0.8455], ["Lu", 0.1549, 0.0255, 0.9324], ["O", 0.3957, 0.4798, 0.8988], ["Lu", 0.6477, 0.5265, 0.7434], ["O", 0.9828, 0.898, 0.9011], ["O", 0.0953, 0.9001, 0.771], ["Lu", 0.0355, 0.0019, 0.8105], ["O", 0.5415, 0.3333, 0.7714], ["Lu", 0.9288, 0.7176, 0.8699], ["N", 0.0769, 0.5322, 0.7738], ["Lu", 0.017, 0.6947, 0.7417], ["Lu", 0.4159, 0.3207, 0.8078], ["O", 0.7006, 0.8946, 0.7885], ["N", 0.2022, 0.4835, 0.8422], ["O", 0.9817, 0.9833, 0.9633], ["O", 0.66, 0.8221, 0.9651], ["Lu", 0.6139, 0.0297, 0.8043], ["Lu", 0.8206, 0.492, 0.6796], ["Lu", 0.35, 0.3972, 0.9417], ["Lu", 0.5267, 0.8464, 0.9324], ["O", 0.0468, 0.1643, 0.8413], ["O", 0.4916, 0.9977, 0.6498], ["Lu", 0.8065, 0.8011, 0.9355], ["Lu", 0.6659, 0.0211, 0.6781], ["O", 0.8395, 0.1604, 0.7087], ["O", 0.6591, 0.8442, 0.7079], ["Lu", 0.3188, 0.9894, 0.6809], ["O", 0.8587, 0.3207, 0.9051], ["O", 0.6728, 0.3335, 0.9635], ["N", 0.8687, 0.8494, 0.8401], ["Lu", 0.2205, 0.33, 0.8708], ["O", 0.2686, 0.3704, 0.7876], ["N", 0.3399, 0.1946, 0.9592], ["O", 0.0823, 0.7231, 0.835], ["N", 0.4409, 0.9742, 0.7722], ["O", 0.6514, 0.3621, 0.7122], ["O", 0.5009, 0.5002, 0.6499], ["Lu", 0.7117, 0.7127, 0.8057], ["O", 0.652, 0.3335, 0.6509], ["Lu", 0.1666, 0.6404, 0.6799], ["O", 0.3437, 0.6705, 0.9622], ["Lu", 0.8429, 0.8264, 0.6824], ["O", 0.391, 0.2926, 0.856], ["O", 0.1302, 0.2951, 0.7236], ["Lu", 0.9229, 0.5392, 0.8083], ["O", 0.7175, 0.9081, 0.9061], ["O", 0.5244, 0.5526, 0.8291], ["O", 0.7538, 0.6245, 0.9043], ["O", 0.7697, 0.5125, 0.8471], ["Lu", 0.2531, 0.8762, 0.8001], ["Lu", 0.5759, 0.4922, 0.8749], ["O", 0.5082, 0.018, 0.7082], ["Lu", 0.3715, 0.6042, 0.8091], ["O", 0.8431, 0.1643, 0.6497], ["Lu", 0.8965, 0.0048, 0.8759], ["O", 0.9915, 0.9999, 0.6518], ["O", 0.3399, 0.6684, 0.6497], ["O", 0.6043, 0.3277, 0.8996], ["N", 0.2042, 0.8124, 0.7135], ["O", 0.8442, 0.6563, 0.9635], ["Lu", 0.4743, 0.3274, 0.6807], ["O", 0.0908, 0.1947, 0.9077], ["Lu", 0.1754, 0.6893, 0.9371], ["Lu", 0.7981, 0.0024, 0.7463], ["O", 0.5292, 0.5225, 0.9651], ["O", 0.3292, 0.1592, 0.6504], ["O", 0.6676, 0.8334, 0.6507]]}, "definitions": "The barrier for holes is the channel's valence edge less the insulator's, and that for electrons is the insulator's conduction edge less the channel's. By our own rule, the glass's valence edge passes over one filled level for every 20 anions, which in oxides usually puts it 0.2 to 0.7 eV under the highest, and with nitrogen can put it further. Its conduction edge passes over up to as many empty levels that are spread over fewer than ten atoms.", "run_times": ["r²SCAN and HSE06 on the channel's crystal (8 atoms): 8 s on 16 vCPUs (Intel Xeon).", "melt, quench and vibrations of the glass with PET-MAD, 6 runs (102 atoms): 1,807 to 3,813 s each on 4 vCPUs (AMD EPYC).", "r²SCAN relaxation of the glass in the DFT code, 6 runs (102 atoms): 217 to 695 s each on 16 vCPUs (AMD EPYC).", "levels of the glass in the DFT code, once with HSE06 and twice with dielectric-dependent PBE0, 6 runs (102 atoms): 584 to 1,230 s each on 16 vCPUs (AMD EPYC, Intel Xeon).", "melt and quench of the insulator on the channel with PET-MAD, 10 runs (274 atoms): 590 to 1,756 s each on 16 vCPUs (AMD EPYC, Intel Xeon).", "r²SCAN relaxation of the stack in the DFT code, 10 runs (370 atoms): 278 to 887 s each on 16 vCPUs (AMD EPYC, Intel Xeon)."]}